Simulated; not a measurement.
{"fragment": "Cl", "formula": "Cl", "covered_by": "Al*, 12 in the cell, or 12.8 a nm²", "face": "NiAl(110)", "about": "Part of a network of reactions for the thermal atomic layer deposition of NiAl on itself. The slab was cut from the crystal at rev-vdW-DF2's lattice (a = 2.881 Å), and is 6.2 Å thick, with its lowest 50% of atoms held and Al and Ni outermost. In rev-vdW-DF2 it had the lowest surface energy of 8 endings of 5 low-index faces that aren't polar, each in its smallest cell, at chemical potentials midway between those of the film's equilibria with its two neighbouring solids. In rev-vdW-DF2's tests of this slab with Cl, CO and an adatom, a finer k-mesh than the energies' moved an energy of adsorption by up to 0.02 eV (1.2%), a wider cell (where the site was the same) by 0.01 eV (1.1%), and more held layers by 0.04 eV (2.9%), where the percentages are of those energies' mean size.", "method": "Plane-wave PAW DFT in our DFT code. rev-vdW-DF2 made the structures and vibrations, from starts that learned potentials proposed, and r²SCAN+rVV10, optB88-vdW and RPBE are single points on those structures. optB88-vdW is close kin to rev-vdW-DF2, so their agreement shows little. RPBE has no dispersion, so it binds large fragments too weakly, to the slab and to each other. A star marks what is adsorbed. Energies are electronic, with no zero-point energy unless they say so. PET-MAD ran with D3 dispersion. The slab is Al32Ni32, with its lowest 32 atoms held, in a cell of 0.94 nm² by 25 Å, with a dipole correction. Its k-mesh is 2×2 shifted for structures and 3×3 for energies, which are extrapolated from a Gaussian smearing of 0.2 eV. Each energy had a search for lower electronic states. rev-vdW-DF2's also tested for a magnet, and the other methods have spin only where it found one. In a bond or a structure the slab's atoms are marked (s) and the layer's (l), and z is from the slab's highest atom under the layer alone. Atoms count as bonded within 1.22 times the sum of their covalent radii plus 0.1 Å, and hollows of different stacking aren't told apart. Wavenumbers are with the slab held still, so by the reduced mass the stretch of a bond to one of its atoms is too low, by up to about half where that atom is much the lighter. The layer is held still too, so the stretch of a heavy atom's bond to one of its light atoms can be several times too low. The layer serves as the surface. Its atoms stay near their places in the lowest arrangement found in which all touch the slab, and none of the slab's moves by over about 1.8 Å. Each energy is taken against that layer alone. Whatever the equation names is added to the whole layer. Whether such a layer would form, or last at a process's temperature, isn't tested here.", "the_layer_alone_in_rev-vdW-DF2": {"copies_by_their_bonds": {"Al to 2 Al and 2 Ni": 8, "Al to 2 Al": 4}, "contacts_of_bonding_length_between_copies": {"Al–Al": 24}}, "known_errors": ["Against 9 binding energies of H, O and small molecules on Ru, Rh and Ir, derived from measurements, the mean absolute error was 0.33 eV (29% of the mean size) in rev-vdW-DF2, 0.49 (43%) in r²SCAN+rVV10, 0.33 (29%) in optB88-vdW and 0.29 (25%) in RPBE. In rev-vdW-DF2, all of them were too strong. RPBE's error is mostly that of NH₃ and two alkanes, which it binds too weakly or not at all. In rev-vdW-DF2, 7 differences between them of over 0.2 eV (0.61 on average) were 25% off, and 100% had the right sign. So rev-vdW-DF2 missed our pass mark (0.2 eV and 25%, with differences under 50% off and 85% right in sign). Trends between faces are barely tested. No measured case had a halogen, a precursor or a large ligand, or was on Mo or a compound.", "That check is of clean faces. Among spectators only two values were checked, water's binding among O on Ru and CO's barrier to burning among O on Rh (with 0.44 of a layer, against the measured 0.5), and the mean absolute error was 0.18 eV (20% of the mean size) in rev-vdW-DF2, 0.33 (37%) in r²SCAN+rVV10, 0.18 (21%) in optB88-vdW and 0.27 (30%) in RPBE. These are too few for a pass.", "A lower arrangement may exist. A fragment that is no step's reactant has seldom had such a start.", "Of 161 random states and tops on covered faces, a search twice as long from another seed found one lower by over 0.1 eV for 29 (18%), by 1.12 eV at most, and only a higher one for 25. It found one for 1 of the 2 that had none.", "In 14 random cases with no spin in the narrower cells, VASP's r²SCAN+rVV10 gave the saddles' heights over their two ends within 0.008 eV of this program's on average (1.0% of their mean size), and 0.04 eV at worst."], "search": "The learned potential PET-MAD relaxed 32 starts. Another learned potential relaxed the lowest again, with more starts. DFT relaxed 3 of the proposed structures.", "reaction": "Cl(g) → Cl*", "its_energy_eV": {"covered": {"rev-vdW-DF2": -3.85, "r²SCAN+rVV10": -3.83, "optB88-vdW": -3.88, "RPBE": -3.64, "range": "0.24 eV, 6% of their mean size (0.05 eV without RPBE)", "signs": "agree"}, "clean": {"rev-vdW-DF2": -3.32, "r²SCAN+rVV10": -3.45, "optB88-vdW": -3.29, "RPBE": -2.77}}, "rise_from_the_clean_face_eV": {"rev-vdW-DF2": -0.53, "r²SCAN+rVV10": -0.38, "optB88-vdW": -0.6, "RPBE": -0.86, "range": "0.48 eV, 81% of their mean size (0.22 eV without RPBE)", "signs": "agree"}, "in_rev-vdW-DF2": {"bonded": "Cl to 1 Al", "bonded_on_the_clean_face": "Cl to 1 Al and 2 Ni", "bonds_to_the_slab_Å": {"Cl1–Al(l)": [2.13]}, "bader_charge_e": -0.82, "work_function_eV": {"the_layer_alone": 4.4, "with_it": 5.18}, "structure_Å": "Cl1 0.00 0.00 5.51; Al(l) 0.00 0.00 3.37"}, "notes_on_the_results": {"doubts": ["Cl* moves an atom of the slab or the layer by 0.8 Å, so it doesn't simply lie on the face as that was cut."]}, "run_times": ["a search for a fragment's layers with the learned potential PET-MAD (84 atoms): 852 s on 16 vCPUs (AMD EPYC).", "anneals by molecular dynamics, and relaxations with a learned potential, and not DFT (76 atoms): 113 s on one shared H100.", "relaxations with a learned potential, and not DFT, 2 runs (76 to 77 atoms): 1 to 2 s each on one shared H100.", "rev-vdW-DF2 relaxation of a slab in our DFT code, 8 runs (76 to 77 atoms): 21 to 168 s each on 16 vCPUs (AMD EPYC, Intel Xeon).", "rev-vdW-DF2 single point on a slab in our DFT code, with a search for lower electronic states, 4 runs (76 to 77 atoms): 26 to 230 s each on 16 vCPUs (AMD EPYC, Intel Xeon).", "a search for a fragment's poses with the learned potential PET-MAD (77 atoms): 59 s on 16 vCPUs (Intel Xeon).", "r²SCAN+rVV10 single point on a slab in our DFT code, with a search for lower electronic states, 2 runs (76 to 77 atoms): 72 to 98 s each on 16 vCPUs (AMD EPYC).", "optB88-vdW single point on a slab in our DFT code, with a search for lower electronic states, 2 runs (76 to 77 atoms): 36 to 43 s each on 16 vCPUs (AMD EPYC, Intel Xeon).", "RPBE single point on a slab in our DFT code, with a search for lower electronic states, 2 runs (76 to 77 atoms): 23 to 55 s each on 16 vCPUs (AMD EPYC, Intel Xeon).", "rev-vdW-DF2 force constants of an adsorbate by finite differences in our DFT code (77 atoms): 71 s on 16 vCPUs (AMD EPYC)."]}